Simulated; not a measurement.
{"formula": "Pb2In2Si2O9", "space_group": "Pna2_1", "property": "orbital make-up of the electronic states", "method": {"name": "r²SCAN, with Löwdin's projections of the states", "program": "our DFT code", "known_error": "In our tests on 61 crystals, our DFT code and VASP agreed within 0.05 eV on a centre and 1 point on a share nine times in ten, but another choice of orbitals often changes a share by 10 to 60% of itself, and typically moves a centre by 0.1 eV, or by 0.3 for an early metal's d and 0.7 for a metal's p."}, "notes": ["Our DFT code projects the states on free atoms' orbitals, made orthogonal by Löwdin's method, and our own script averages over energy, so counts and shares are approximate.", "A shell's centre is the mean energy of the middle 80% of its filled states, over all its element's atoms, and its marks are the means around their 10% and 90% points. Its count includes its share of the bonds, so a formally empty shell has one too.", "What a shell has below the lowest energy that is counted, as in the 2s bands of N, O and F, is left out, so its count can be short.", "Energies are from the valence-band top, and states are counted down to −12 eV, or −17 for Pb 6s and In 5s. A shell may have gaps between its marks, so its centre is a mean and needn't be a level. Weight in a distant band can pull a mark far out, and the centre too.", "The shares of the highest filled and the lowest empty state are means over any states that are degenerate with them. Those within 0.3 eV can differ, since a flatter band nearby can outweigh that state.", "The rest of the states lies in shells that aren't named, such as most elements' outer s, or in no orbital, as between the atoms.", "These states are calculated without spin–orbit coupling, which would split In 5p and Pb 6p.", "The remaining notes are on the crystal's structure and ground state.", "The gap in r²SCAN is typically 20 to 30% too narrow, by our tests.", "With spin–orbit coupling a gap in r²SCAN is usually too narrow, so it needn't be nearer the real one than the gap without."], "caution": "The crystal's structure or ground state is in some doubt; see the notes after the results.", "structure": {"cell": {"a": 10.55, "b": 11.437, "c": 7.131}, "sites": [["Pb", "4a", 0.047, 0.0653, 0], ["Pb", "4a", 0.049, 0.5494, 0.5045], ["In", "4a", 0.0007, 0.7511, 0.9361], ["In", "4a", 0.2494, 0.089, 0.4531], ["Si", "4a", 0.2447, 0.3295, 0.1425], ["Si", "4a", 0.2486, 0.3399, 0.7157], ["O", "4a", 0.0668, 0.0955, 0.5606], ["O", "4a", 0.0681, 0.5889, 0.8374], ["O", "4a", 0.1067, 0.8431, 0.7051], ["O", "4a", 0.1092, 0.3647, 0.6243], ["O", "4a", 0.1733, 0.7438, 0.0959], ["O", "4a", 0.1691, 0.2296, 0.261], ["O", "4a", 0.1725, 0.456, 0.1436], ["O", "4a", 0.1769, 0.9646, 0.2386], ["O", "4a", 0.2355, 0.2818, 0.9251]], "relaxed_in": "r²SCAN", "starting_structure": "a measured one from the Crystallography Open Database"}, "values": {"filled_shells": {"Pb 6s": {"electrons_per_atom": 1.8, "centre_eV": -5.26, "lower_mark_eV": -7.0, "upper_mark_eV": -0.4}, "Pb 6p": {"electrons_per_atom": 0.9, "centre_eV": -2.41, "lower_mark_eV": -4.7, "upper_mark_eV": -0.5}, "In 5s": {"electrons_per_atom": 0.5, "centre_eV": -5.01, "lower_mark_eV": -6.5, "upper_mark_eV": -2.4}, "In 5p": {"electrons_per_atom": 0.7, "centre_eV": -3.54, "lower_mark_eV": -6.0, "upper_mark_eV": -1.5}, "Si 3p": {"electrons_per_atom": 0.9, "centre_eV": -4.42, "lower_mark_eV": -6.5, "upper_mark_eV": -2.3}, "O 2p": {"electrons_per_atom": 5.0, "centre_eV": -2.58, "lower_mark_eV": -5.7, "upper_mark_eV": -0.7}}, "shares_within_0.3_eV_of_the_valence_band_top_percent": {"O 2p": 72, "Pb 6s": 17, "Pb 6p": 8, "the rest": 3}, "shares_within_0.3_eV_of_the_conduction_band_bottom_percent": {"Pb 6p": 65, "O 2p": 13, "In 5p": 4, "In 5s": 3, "Pb 6s": 1, "Si 3p": 1, "the rest": 14}, "shares_of_the_highest_filled_state_percent": {"O 2p": 67, "Pb 6s": 19, "Pb 6p": 11, "the rest": 2}, "shares_of_the_lowest_empty_state_percent": {"Pb 6p": 68, "O 2p": 12, "In 5p": 4, "In 5s": 1, "the rest": 14}}, "ground_state": {"method": "r²SCAN", "program": "our DFT code", "energy_above_hull_meV_per_atom": 0, "magnetic_order": "none"}, "notes_on_the_results": {"notes": ["The remaining notes are on the crystal's structure and ground state.", "The ground state's band edges weren't searched for again with spin–orbit coupling, so its gap with that may be too wide."]}, "run_times": {"this_property": ["Our DFT code, r²SCAN single point with density of states (60 atoms, 36 k-points, 240-point k-mesh for the density of states): 7.0 min on 16 vCPUs (AMD EPYC)."]}}